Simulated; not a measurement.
{"formula": "Ba2SrCaSb2O", "space_group": "Immm", "property": "Bader charges", "method": {"name": "r²SCAN+rVV10, with Bader's analysis of the density", "program": "our DFT code", "known_error": "In our tests on over 100 crystals, our DFT code's and VASP's mean charges of an element differed by 0.01 e in the median, and by about 0.3 e at most, in perchlorates, where our DFT code's match a calculation with all the electrons."}, "notes": ["A Bader charge is not an oxidation state: in a salt it's usually smaller, and in an alloy it also counts how the atoms share the space.", "Our own script averages the atoms' charges, and gives any maximum of the density on a bond between two like atoms of a non-metal or metalloid to those atoms.", "The values leave out spin–orbit coupling.", "The remaining notes are on the crystal's structure and ground state.", "Without spin–orbit coupling, a narrow gap in r²SCAN+rVV10 of a compound of Sb, Te, Hg or Tl can be too wide as well as too narrow.", "With spin–orbit coupling a gap in r²SCAN+rVV10 is usually too narrow, so it needn't be nearer the real one than the gap without."], "structure": {"cell": {"a": 4.924, "b": 5.021, "c": 17.775}, "sites": [["Ba", "4i", 0, 0, 0.3338], ["Sr", "2b", 0, 0.5, 0.5], ["Ca", "2d", 0.5, 0, 0.5], ["Sb", "4i", 0, 0, 0.1302], ["O", "2c", 0.5, 0.5, 0]], "relaxed_in": "r²SCAN+rVV10", "starting_structure": "a calculated one from the Open Quantum Materials Database"}, "values": {"mean_charges_e": {"Ba": 1.31, "Sr": 1.39, "Ca": 1.43, "Sb": -1.96, "O": -1.53}, "mean_basin_volumes_Å3": {"Ba": 30.2, "Sr": 18.6, "Ca": 14.6, "Sb": 54.3, "O": 17.6}}, "ground_state": {"method": "r²SCAN+rVV10", "program": "our DFT code", "energy_above_hull_meV_per_atom": 9, "magnetic_order": "none"}, "run_times": {"this_property": ["Our DFT code, r²SCAN+rVV10 single point with Bader charges (7 atoms, 240 k-points): 25 s on 4 vCPUs (AMD EPYC)."]}}